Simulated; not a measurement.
{"formula": "Pd4CuGa", "space_group": "Cmmm", "property": "relaxed structure and formation energy", "method": {"name": "r²SCAN", "program": "dft", "known_error": "On alloys and other crystals with few anions or none in our tests, it missed measured formation enthalpies by 0.05 eV per atom and volumes by 1.5% on average. Its competing phases and elements may have used one too. Put on one zero, their energies agreed within 0.13 meV per atom in nine of ten, but about one magnetic run in fifty ended in another state."}, "notes": ["A learned potential took the relaxation's first steps, and DFT finished it. No distortion of lower symmetry was looked for, except any that an order of spins or orbitals brings, so the crystal may be unstable against one.", "The hull is built from a list of measured and predicted phases of these elements, in the same method. Most of those were relaxed by a learned potential and then loosely by DFT, which in a few left the potential's cell as it was.", "In our tests the cohesive energies of 22 transition metals missed by 0.4 eV per atom on average, and a compound carries its elements' errors in proportion.", "The states at the Fermi level are averaged over about 0.1 eV.", "A label such as Pd1 counts that element's sites, in the structure's order.", "Our list of phases has no other structure of this formula, so none was compared."], "values": {"formation_energy_eV_per_atom": -0.398, "energy_above_hull_meV_per_atom": 0, "cohesive_energy_eV_per_atom": 4.25, "band_gap_eV": 0.0, "states_at_fermi_level_per_eV_per_atom": 0.33, "unenhanced_sommerfeld_coefficient_mJ_per_K2_per_mol_of_atoms": 0.77, "density_g_per_cm3": 10.97, "volume_Å3_per_atom": 14.1, "magnetic_order": "none", "dimensions_of_bonding": 3, "is_polar": false, "nearest_neighbours_Å": {"Pd–Cu": 2.57, "Pd–Ga": 2.57}, "neighbours": {"Pd1": "2 Ga at 2.57 Å, 2 Cu at 2.58 Å and 8 Pd (4 at 2.82 and 4 at 2.88 Å)", "Pd2": "2 Cu at 2.57 Å, 2 Ga at 2.58 Å and 8 Pd (4 at 2.82 and 4 at 2.88 Å)", "Cu": "8 Pd (4 at 2.57 and 4 at 2.58 Å) and 4 Ga at 2.88 Å [distorted cuboctahedron]", "Ga": "8 Pd (4 at 2.57 and 4 at 2.58 Å) and 4 Cu at 2.88 Å [distorted cuboctahedron]"}, "lowest_mixture_of_other_formulas": [{"formula": "Pd6Cu2Ga", "space_group": "Fmmm", "share_of_atoms": 0.529, "formation_energy_eV_per_atom": -0.297, "structure_is_from": "Alexandria"}, {"formula": "Pd13Ga5", "space_group": "C2/m", "share_of_atoms": 0.353, "formation_energy_eV_per_atom": -0.558, "structure_is_from": "the Materials Project"}, {"formula": "Pd6Cu5Ga", "space_group": "Cmmm", "share_of_atoms": 0.118, "formation_energy_eV_per_atom": -0.286, "structure_is_from": "OQMD"}], "energy_above_that_mixture_meV_per_atom": -10}, "structure": {"cell": {"a": 4.076, "b": 10.214, "c": 4.065}, "sites": [["Pd", "4i", 0, 0.3455, 0], ["Pd", "4j", 0, 0.1545, 0.5], ["Cu", "2a", 0, 0, 0], ["Ga", "2c", 0.5, 0, 0.5]], "relaxed_in": "r²SCAN", "before_relaxation": {"source": "a calculated one from the Open Quantum Materials Database", "space_group": "Cmmm", "cell": {"a": 4.133, "b": 10.291, "c": 4.12}, "sites": [["Pd", "4i", 0, 0.3451, 0], ["Pd", "4j", 0, 0.1549, 0.5], ["Cu", "2a", 0, 0, 0], ["Ga", "2c", 0.5, 0, 0.5]]}}, "notes_on_the_results": {"notes": ["The formation energy is relative to fcc Pd (ferromagnetic in r²SCAN, unlike the real metal; the moments lower it by about 10 meV per atom), fcc Cu and α-Ga.", "The relaxed crystal is itself among the listed phases, one from OQMD.", "No lower state came from starting with parallel spins."]}, "run_times": {"relaxation_and_ground_state": ["The learned potential PET-MAD, first guess at the structure, which DFT may not use (6 atoms): 16 s on 4 vCPUs (AMD EPYC).", "r²SCAN single point, 5 runs (6 atoms): from 12 s (120 k-points, spin-polarised) to 25 s (1,008 k-points) on 4 vCPUs (Intel Xeon), summing to 85 s.", "r²SCAN relaxation, 2 runs (6 atoms, 6 steps): 17 s (1,008 k-points) and 35 s (480 k-points) on 4 vCPUs.", "r²SCAN single point with band energies (6 atoms, 512 k-points, bands at 418 k-points): 28 s on 4 vCPUs (Intel Xeon 6975P-C).", "Together these used 12 vCPU-minutes."]}}